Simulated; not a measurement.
{"formula": "TaNbO5", "space_group": "Cc", "property": "surface energy and band edges", "of": {"face": "(2 0 -1)", "terminations": ["half a plane of O, with Nb at 1.88 Å and 2 O at 2.10 Å beneath it as cut", "O, with O at 0.62 Å, O at 0.76 Å, Ta at 0.96 Å, half a plane of O at 1.49 Å and Nb at 1.74 Å beneath it as cut"]}, "method": {"name": "r²SCAN on a slab, with HSE06 for the band edges that are marked so", "program": "dft", "known_error": "In our tests on ten faces, ionisation energies were on average 0.4 eV off in HSE06 and 0.8 in r²SCAN, and up to 1.1 and 1.7 too low (MgO), and seven faces' affinities 0.3 and 0.4 eV off on average, and up to 0.9 and 1.2; the surface energy is untested."}, "notes": ["The band edges are the crystal's own, and leave out the face's states in the gap, which either side may hold.", "The cut isn't flat, but goes round some atoms.", "The cut breaks 9.1 Ta–O (1.93 to 2.17 Å) and 2.3 Nb–O (2.31 Å) bonds per nm², for the two new faces together.", "The slab's two sides differ, so its energy and stress are their means, and any pair of numbers is in the order of the terminations.", "The slab is bare and stoichiometric. A learned potential (PET-OMat) chose its cut and starting positions, from which r²SCAN relaxed it, with its middle held. A reconstruction may have been missed.", "The values leave out spin–orbit coupling.", "The remaining notes are on the crystal's structure and ground state.", "Another structure of this formula, one from our own calculations in space group P-1, lies 47 meV per atom below the crystal.", "In a wide-gap oxide of Ti, V, Nb, Ta, Mo or W, the gap in r²SCAN is typically 0 to 15% below the measured edge of absorption, by our tests."], "caution": "Some of these results are doubtful; see the notes after them.", "values": {"mean_surface_energy_J_per_m2": 1.03, "ionisation_energy_eV": [9.02, 9.56], "electron_affinity_eV": [5.71, 6.24], "ionisation_energy_hse06_eV": [9.79, 10.46], "electron_affinity_hse06_eV": [5.48, 6.15], "filled_surface_states_above_valence_top_eV": 1.06, "mean_tensile_surface_stress_averaged_over_directions_N_per_m": 0.2, "outer_atoms_move_out_from_slab_middle_A": [{"O": -0.24}, {"O": 0.22}]}, "structure": {"cell": {"a": 8.301, "b": 6.425, "c": 7.726, "beta": 117.77}, "sites": [["Ta", "4a", 0, 0.0145, 0], ["Nb", "4a", 0.0032, 0.4426, 0.3179], ["O", "4a", 0.0026, 0.0965, 0.2367], ["O", "4a", 0.0305, 0.2961, 0.9322], ["O", "4a", 0.2405, 0.4505, 0.3386], ["O", "4a", 0.2679, 0.0347, 0.6163], ["O", "4a", 0.4852, 0.2049, 0.0181]], "relaxed_in": "r²SCAN", "starting_structure": "a calculated one from the Alexandria database", "slab": {"atoms": 70, "thickness_A": 20.7, "surface_cell": {"a": 6.42, "b": 7.57, "gamma": 115.1}}}, "ground_state": {"method": "r²SCAN", "program": "dft", "energy_above_hull_meV_per_atom": 50, "magnetic_order": "none"}, "notes_on_the_results": {"notes": ["Relaxing moves O atoms by up to 1.5 Å, so the values are of a face that has rearranged, and may no longer end as it was cut.", "The surface energy isn't converged with thickness: a thinner slab gives 1.14 J/m².", "The surface stress isn't converged with thickness: a thinner slab gives -0.1 N/m.", "Another cut of this face, which the learned potential puts about as low or lower, wasn't calculated to the end or failed a check."]}, "run_times": {"this_property": ["The learned potential PET-OMat, first guess at the structure, which DFT may not use (14 atoms): 8 s on 4 vCPUs (AMD EPYC).", "The learned potential PET-OMat, screening and relaxations of candidate slabs, 5 runs (at most 128 atoms): from 2.7 min (1 face) to 11 min (14 faces) on 16 vCPUs (AMD EPYC), summing to 24 min.", "r²SCAN relaxation in a fixed cell, 6 runs (cell with vacuum): from 44 s (42 atoms, 9 k-points, 10 steps) to 1.7 min (42 atoms, 9 k-points, 8 steps) on 16 vCPUs (Intel Xeon), summing to 7.5 min.", "r²SCAN single point, 18 runs: from 10 s (28 atoms, 32 k-points) to 9.8 min (168 atoms, 36 k-points, cell with vacuum) on 16 vCPUs, summing to 36 min.", "r²SCAN single point, 6 runs: from 20 s (14 atoms, 4×4×4 k-mesh) to 58 s (56 atoms, 4 k-points, cell with vacuum) on 4 vCPUs (Intel Xeon), summing to 3.5 min.", "r²SCAN single point with band energies, 3 runs (bands at 20 k-points, cell with vacuum): from 80 s (70 atoms, 12 k-points) to 2.3 min (84 atoms, 9 k-points) on 16 vCPUs (Intel Xeon), summing to 5.3 min.", "r²SCAN single point with band energies, 2 runs (14 atoms, bands at 1 k-point): 20 s (32 k-points) and 22 s (45 k-points) on 4 vCPUs (Intel Xeon).", "HSE06 single point with band energies (14 atoms, 32 k-points, bands at 2 k-points): 21 s on 16 vCPUs (Intel Xeon).", "HSE06 single point, 2 runs (4 k-points, cell with vacuum): 64 s (42 atoms) and 87 s (56 atoms) on 16 vCPUs (Intel Xeon).", "Together these used 21 vCPU-hours.", "These runs were for 6 cuts of its faces together."]}}